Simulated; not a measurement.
{"formula": "ZrTi5Sn3", "space_group": "P6_3/mcm", "property": "relaxed structure and formation energy", "method": {"name": "r²SCAN", "program": "dft", "known_error": "On alloys and other crystals with few anions or none in our tests, it missed measured formation enthalpies by 0.05 eV per atom and volumes by 1.5% on average. Its competing phases and elements may have used any of our builds. Put on one zero, their energies agreed within 0.13 meV per atom in nine of ten, but about one magnetic run in fifty ended in another state."}, "notes": ["A learned potential took the relaxation's first steps, and DFT finished it. No distortion of lower symmetry was looked for, except any that an order of spins or orbitals brings, so the crystal may be unstable against one.", "The values with spin–orbit coupling rest on a further run, with no atom moved and the spins started along c. All the others leave it out.", "The hull is built from a list of measured and predicted phases of these elements, in the same method. Most of those were relaxed by a learned potential and then loosely by DFT, which in a few left the potential's cell as it was.", "In our tests the cohesive energies of 22 transition metals missed by 0.4 eV per atom on average, and a compound carries its elements' errors in proportion.", "A label such as Ti1 counts that element's sites, in the structure's order.", "Our list of phases has no other structure of this formula, so none was compared.", "r²SCAN puts grey tin, the reference for Sn, about 0.1 eV per atom too far below white tin, the metal (against the real difference in Mehl et al., arXiv:2010.07168). So a metal's formation energy can be about 0.1 eV too high for each Sn atom, as our fit to measured intermetallics also finds, with a wide scatter. That changes its energy above the hull only where elemental Sn is a competing phase.", "r²SCAN can give a metal moments that are too large, or that the real one lacks, and can choose the wrong order."], "caution": "Some of these results are doubtful; see the notes after them.", "values": {"formation_energy_eV_per_atom": -0.406, "energy_above_hull_meV_per_atom": 34, "cohesive_energy_eV_per_atom": 4.73, "band_gap_eV": 0.0, "states_at_fermi_level_per_eV_per_atom": 0.1, "unenhanced_sommerfeld_coefficient_mJ_per_K2_per_mol_of_atoms": 0.23, "density_g_per_cm3": 6.7, "volume_Å3_per_atom": 18.92, "magnetic_order": "antiferromagnetic", "kind_of_order_is_decided_in_this_method": true, "net_moment_μB_per_formula_unit": 0.0, "formation_energy_with_spin_orbit_eV_per_atom": -0.406, "band_gap_with_spin_orbit_eV": 0.0, "states_at_fermi_level_with_spin_orbit_per_eV_per_atom": 0.1, "dimensions_of_bonding": 3, "is_polar": false, "nearest_neighbours_Å": {"Ti–Sn": 2.72, "Ti–Ti": 2.86, "Zr–Zr": 2.86}, "neighbours": {"Zr": "2 Zr at 2.86 Å, 6 Ti at 3.12 Å and 6 Sn at 3.14 Å", "Ti1": "8 Ti (2 at 2.86 and 6 at 3.11 Å) and 6 Sn at 3.10 Å", "Ti2": "5 Sn (1 at 2.72, 2 at 2.79 and 2 at 2.86 Å), 4 Ti at 3.11 Å and 2 Zr at 3.12 Å", "Sn": "9 Ti at 2.72 to 3.10 Å and 2 Zr at 3.14 Å"}, "shortest_distances_of_other_pairs_Å": {"Sn–Sn": 3.93}, "lowest_mixture_of_other_formulas": [{"formula": "ZrTi6Sn4", "space_group": "R-3m", "share_of_atoms": 0.556, "formation_energy_eV_per_atom": -0.446, "structure_is_from": "OQMD"}, {"formula": "Ti3Sn", "space_group": "Pm-3n", "share_of_atoms": 0.283, "formation_energy_eV_per_atom": -0.344, "structure_is_by_analogy": true}, {"formula": "Zr3Ti2Sn3", "space_group": "P6_3/mcm", "share_of_atoms": 0.162, "formation_energy_eV_per_atom": -0.59, "structure_is_by_analogy": true}], "energy_above_that_mixture_meV_per_atom": 34}, "structure": {"cell": {"a": 8.298, "c": 5.711}, "sites": [["Zr", "2b", 0, 0, 0], ["Ti", "4d", "1/3", "2/3", 0], ["Ti", "6g", 0.3349, 0, 0.25], ["Sn", "6g", 0.663, 0, 0.25]], "relaxed_in": "r²SCAN", "before_relaxation": {"source": "a calculated one from the Alexandria database", "space_group": "P6_3/mcm", "cell": {"a": 8.3, "c": 5.723}, "sites": [["Zr", "2b", 0, 0, 0], ["Ti", "4d", "1/3", "2/3", 0], ["Ti", "6g", 0.335, 0, 0.25], ["Sn", "6g", 0.6628, 0, 0.25]]}}, "notes_on_the_results": {"notes": ["The states at the Fermi level are averaged over about 0.1 eV. Its bands overlap so little that this average may be what gives it most of them, so they and the Sommerfeld coefficient are only rough.", "The formation energy is relative to ω-Zr (lower in r²SCAN than its usual form), ω-Ti (lower in r²SCAN than its usual form) and grey Sn.", "In its magnetic order, a distortion shifts atoms by up to 0.02 Å, which is averaged out in the structure that is given.", "It has no gap, as the valence and conduction bands overlap, by at least 0.10 eV.", "With spin–orbit coupling it has no gap, as the valence and conduction bands overlap by at least 0.10 eV. Without it there is none, as they overlap by at least 0.10 eV. The two overlaps come from different k-points, so a change in them needn't all be the coupling's."]}, "run_times": {"relaxation_and_ground_state": ["The learned potential PET-MAD, first guess at the structure, which DFT may not use (18 atoms): 14 s on 4 vCPUs (AMD EPYC).", "r²SCAN single point, 3 runs (18 atoms): from 15 s (175 k-points, light settings) to 37 s (36 k-points, spin-polarised) on 4 vCPUs (Intel Xeon), summing to 70 s.", "r²SCAN single point, 19 runs (spin-polarised): from 9 s (18 atoms, 175 k-points, light settings) to 73 s (36 atoms, 144 k-points, light settings) on 16 vCPUs, summing to 12 min.", "r²SCAN relaxation, 2 runs (spin-polarised, 5 steps): 19 s (18 atoms, 175 k-points) and 2.3 min (36 atoms, 100 k-points) on 16 vCPUs.", "r²SCAN single point with band energies, 2 runs (36 atoms, 180 k-points, spin-polarised): 76 s (bands at 15 k-points) and 2.2 min (bands at 50 k-points) on 16 vCPUs (AMD EPYC).", "r²SCAN single point with density of states (36 atoms, 48 k-points, 384-point k-mesh for the density of states, spin-polarised): 1.7 min on 16 vCPUs (AMD EPYC).", "r²SCAN+SOC single point with density of states (36 atoms, 48 k-points, 384-point k-mesh for the density of states): 23 min on 16 vCPUs (AMD EPYC).", "r²SCAN+SOC single point with band energies (36 atoms, 48 k-points, bands at 8 k-points): 3.2 min on 16 vCPUs (Intel Xeon).", "Together these used 12 vCPU-hours."]}}